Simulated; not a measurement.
{"property": "XPS core-level shifts at a defect", "host": "α-quartz SiO₂", "formula": "SiO2", "space_group": "P3_221", "defect": "F on a site of O next to Hf on a site of Si", "symbol": "F_O–Hf_Si(+1)", "charge": 1, "series": ["Core-level shifts of F in α-quartz SiO₂", "Core-level shifts of Hf in α-quartz SiO₂", "Core-level shifts of the host's atoms around a guest on a site of O next to Hf on a site of Si in α-quartz SiO₂"], "method": "Every value is calculated by DFT, and not measured, in the plane-wave PAW program VASP 6.6.1. The cell has 144 sites, on a lattice from r²SCAN in our DFT code, with one mean-value k-point, a cutoff of 410 eV and the PAW files F, Hf_sv_GW, O and Si_GW. The start is the lowest state of this charge in an earlier search of many sites, shapes and spins, in r²SCAN and HSE06. Its relaxation is in the meta-GGA r²SCAN, as a closed shell. That state's bonds, charges and core levels are used to choose at most three atoms, within 5.5 Å of the defect. On that structure, r²SCAN, the screened hybrid HSE06 and the GGA PBEsol give each one's binding energy as the difference of two total energies (ΔSCF), without and with a whole core hole. Its electron leaves the cell, the valence electrons relax, and the atoms and the other core electrons are held. The hole has no spin, and there is no spin–orbit coupling. Such an energy holds a constant of the PAW file, so only its shift is given, from a reference in the same supercell. Our own code aligns each cell with the perfect one by its far atoms' core levels, and takes out the potential of a charged defect's images, as Kumagai and Oba's point charges (Phys. Rev. B 89, 195205) in the crystal's calculated static permittivity. Bader charges are from critic2, with the smooth valence density summed in the whole density's basins, so they can differ from all-electron ones. The warm-ups start from neutral atoms' density, which in a charged cell draws a harmless warning from VASP's mixer (BRMIX).", "definitions": "A positive shift is to a higher binding energy. It's that between two peaks of one sample, with one Fermi level, in the limit of few defects. A defect that moves the Fermi level also moves all the peaks together, which isn't counted. A charged defect's own potential is counted, with no screening by free carriers or by a nearby defect of the other sign. The initial-state part is from the Kohn–Sham core level in the ground state, and the screening part is the rest, which is negative where the electrons screen the hole better than at the reference. The final state is the one that an SCF with a closed shell reached, and there are no satellites, widths or intensities. Few atoms lie beside a dilute defect, so a shift doesn't show that its peak could be seen. A small v is a vacancy.", "lab_check": "This method missed its lab check, whose mark was a mean miss of 25%. On 36 shifts of a host's atom with one or two known bonds changed, r²SCAN's mean miss was 0.63 eV, or 56% of the measured shifts' mean size (59% in HSE06 and 52% in PBEsol). Of the 34 that were measured at 0.3 eV or more, it gave 33 the right sign and 1 almost no shift, but it gave the smaller shift of Si–H in silicon the wrong sign. All are lines of O, C, Si, Ge or As, so no metal's line was checked, and none was measured at a lone defect in a bulk crystal. They are of the same bond at a surface, at an interface or in a film, where its strain, screening and charge differ. Our shift was too large in 13 of the 14 where our defect was charged (mostly O–H), and too small in 15 of the 22 where it was neutral. On 6 shifts between two forms of a guest, mostly in heavily doped or implanted samples, r²SCAN's mean miss was 2.55 eV (89%), with every sign right. Most of that miss is from two shifts in SiO₂ between forms of opposite charge, which it made about 2.5 times too large.", "known_error": "In our tests in r²SCAN, a cell about twice as large moved 35 shifts at 16 charged defects by a mean 0.02 eV (1.5% of their mean size) and at most 0.08, and 12 shifts at 6 neutral ones by a mean 0.04 eV (6%) and at most 0.15, at a deep defect in silicon. A cutoff of 600 eV with harder PAW files for the light elements moved 20 shifts by a mean 0.01 eV (0.7%). Like atoms' core levels in the perfect cells differ by up to 0.04 eV, and mostly by under 0.01, so a shift of under 0.1 eV means little. Searching 61 defects again, with three times the random moves, found a lower state at 7 of their 183 stable charges (4%).", "notes": ["In our tests on a few gas molecules, this PAW file for Hf, with its frozen core, made Hf 4f shifts from the HfO₂ molecule's line about 0.3 eV (19%) larger than all-electron ΔSCF's in PySCF."], "lines": [{"line": "F 1s", "atom": "F1", "which": "the defect's own F", "neighbours_in_r²SCAN": "1 Si at 1.59 Å", "Bader_charge_in_r²SCAN_e": -0.84, "against": "the line of F_O(+1) in the same crystal", "shift_eV": {"r²SCAN": -3.28, "HSE06": -3.29, "PBEsol": -3.15}, "agreement_between_methods": "The three methods agree on the sign. They span 0.14 eV, or 4% of their mean size.", "parts_in_r²SCAN_eV": {"initial_state": -3.5, "screening": 0.22}, "alignment_and_images_included_in_r²SCAN_eV": 0.0, "reference_sites_in_r²SCAN": [{"neighbours": "2 Si at 1.74 to 1.77 Å", "Bader_charge_e": -0.88}]}, {"line": "Hf 4f", "atom": "Hf2", "which": "the defect's own Hf", "neighbours_in_r²SCAN": "6 O at 1.89 to 2.84 Å", "Bader_charge_in_r²SCAN_e": 2.6, "against": "the line of Hf_Si(0) in the same crystal", "shift_eV": {"r²SCAN": 1.59, "HSE06": 1.62, "PBEsol": 1.52}, "agreement_between_methods": "The three methods agree on the sign. They span 0.10 eV, or 6% of their mean size.", "parts_in_r²SCAN_eV": {"initial_state": 1.7, "screening": -0.11}, "alignment_and_images_included_in_r²SCAN_eV": 0.67, "reference_sites_in_r²SCAN": [{"neighbours": "4 O at 1.92 to 1.93 Å", "Bader_charge_e": 2.58}]}, {"line": "O 1s", "atom": "O6", "which": "the O whose bonds the defect changes most, or one of several such, which is on or near a site of its own, 1.9 Å from the nearest part of the defect", "neighbours_in_r²SCAN": "1 Si at 1.62 Å and 1 Hf at 1.89 Å", "Bader_charge_in_r²SCAN_e": -1.4, "against": "the line of O in the perfect crystal", "shift_eV": {"r²SCAN": -0.05, "HSE06": -0.03, "PBEsol": 0.0}, "agreement_between_methods": "The three methods agree that it's within 0.1 eV of zero. They span 0.05 eV.", "parts_in_r²SCAN_eV": {"initial_state": 0.6, "screening": -0.65}, "alignment_and_images_included_in_r²SCAN_eV": 0.72, "reference_sites_in_r²SCAN": [{"neighbours": "2 Si at 1.61 to 1.62 Å", "Bader_charge_e": -1.62}]}], "structure_in_r²SCAN": {"shape": "One F lies on a 2-fold site of O, with 1 Si at 1.59 Å. One Hf lies between the sites, with 6 O at 1.89 to 2.84 Å. A 4-fold site of Si is empty, 1.78 Å from the F and 1.52 Å from the Hf. Those two atoms are 3.26 Å apart.", "largest_force_eV_per_Å": 0.03, "triplet_above_the_closed_shell_at_this_structure_and_k_point_eV": 6.62, "nearest_and_most_shifted_atoms": {"columns": "atom, x, y and z (Å from the defect's middle), Bader charge (e), and initial-state shift (eV; F 1s, Hf 4f, O 1s and Si 2p) from its own site in the perfect crystal, or for one of the defect's own atoms from its reference", "rows": ["F1 -0.997 0.725 -1.133 -0.84 -3.50", "Hf2 0.940 -0.819 0.980 +2.60 +1.70", "Si3 -2.446 0.415 -1.697 +3.24 +0.76", "O4 0.488 0.955 1.585 -1.41 +0.53", "O5 -0.840 -1.490 0.631 -1.41 +0.44", "O6 1.764 -0.390 -0.663 -1.40 +0.60", "O7 2.572 -0.664 2.530 -1.60 +2.35", "O8 2.433 -2.704 1.190 -1.61 +2.18", "O9 -2.989 1.779 -2.355 -1.61 +0.56", "O10 -3.380 -0.068 -0.476 -1.61 +0.63", "O11 -2.361 -0.732 -2.825 -1.61 +0.62", "O12 -0.350 -2.448 2.915 -1.62 +1.28", "Si13 -1.628 -2.039 1.931 +3.21 +0.68", "Si14 3.620 -1.832 1.958 +3.21 +1.71", "Si15 1.180 2.335 2.058 +3.22 +0.54", "O16 0.156 1.170 -4.036 -1.61 +0.45", "Si17 2.589 0.441 3.822 +3.22 +1.20", "O18 4.555 -1.228 0.818 -1.61 +1.17", "Si19 2.475 -4.034 0.148 +3.23 +1.21", "O20 4.388 -2.569 3.126 -1.61 +1.31"]}, "references": {"F_O(+1)": "One F lies on a 2-fold site of O, with 2 Si at 1.74 to 1.77 Å.", "Hf_Si(0)": "One Hf lies on a 4-fold site of Si, with 4 O at 1.92 to 1.93 Å."}, "primitive_cell_Å": ["4.9192 0.0000 0.0000", "-2.4596 4.2602 0.0000", "0.0000 0.0000 5.4160"], "supercell_matrix": [[-2, 1, 0], [-2, -3, 0], [2, 1, 2]], "nearest_image_Å": 13}, "run_times": ["r²SCAN relaxation in VASP, with core levels and a triplet's single point, 2 runs (144 atoms): 1,414 to 1,418 s each on 16 vCPUs (AMD EPYC).", "r²SCAN relaxation of the perfect cell in VASP, with core levels and Bader charges (144 atoms): 271 s on 16 vCPUs (Intel Xeon).", "r²SCAN relaxation in VASP, with core levels, a triplet's single point and Bader charges (144 atoms): 820 s on 16 vCPUs (AMD EPYC).", "r²SCAN single point in VASP, and its Bader charges in critic2, 4 runs (144 atoms): 191 to 249 s each on 16 vCPUs (AMD EPYC).", "r²SCAN single points without a core hole and with each, in VASP, from a semilocal warm-up, 4 runs (144 atoms): 193 to 537 s each on 16 vCPUs (AMD EPYC).", "HSE06 single point without a core hole, in VASP, from a semilocal warm-up, 4 runs (144 atoms): 603 to 714 s each on 16 vCPUs (AMD EPYC, Intel Xeon).", "HSE06 single point with a core hole, in VASP, from a semilocal warm-up, 6 runs (144 atoms): 512 to 1,044 s each on 16 vCPUs (AMD EPYC, Intel Xeon).", "PBEsol single points without a core hole and with each, in VASP, from a semilocal warm-up, 4 runs (144 atoms): 118 to 523 s each on 16 vCPUs (AMD EPYC).", "PBEsol single point without a core hole, in VASP, from a semilocal warm-up (144 atoms): 74 s on 16 vCPUs (Intel Xeon)."]}